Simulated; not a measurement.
{"formula": "La2MgBi4", "space_group": "P-4m2", "property": "relaxed structure and formation energy", "method": {"name": "r²SCAN+rVV10", "program": "dft"}, "notes": ["A learned potential took the relaxation's first steps, and DFT finished it. No distortion of lower symmetry was looked for, except any that an order of spins or orbitals brings, so the crystal may be unstable against one.", "The hull is built from a list of measured and predicted phases of these elements, in the same method. Most of those were relaxed by a learned potential and then loosely by DFT, which in a few left the potential's cell as it was.", "Without spin–orbit coupling, which lowers free atoms of Tl, Pb, Bi and Po, the cohesive energy is too high.", "A label such as Bi1 counts that element's sites, in the structure's order.", "The formation energy is relative to double hcp La, hcp Mg and rhombohedral Bi.", "Our list of phases has no other structure of this formula, so none was compared."], "structure": {"cell": {"a": 4.481, "c": 11.359}, "sites": [["La", "2g", 0, 0.5, 0.2622], ["Mg", "1a", 0, 0, 0], ["Bi", "1c", 0.5, 0.5, 0.5], ["Bi", "1d", 0, 0, 0.5], ["Bi", "2g", 0, 0.5, 0.8354]], "relaxed_in": "r²SCAN+rVV10", "before_relaxation": {"source": "a calculated one, made by putting other elements into a structure from the Materials Project or the Crystallography Open Database and relaxing it with the learned potential PET-OMat", "space_group": "P-4m2", "cell": {"a": 4.557, "c": 11.229}, "sites": [["La", "2g", 0, 0.5, 0.2612], ["Mg", "1a", 0, 0, 0], ["Bi", "1c", 0.5, 0.5, 0.5], ["Bi", "1d", 0, 0, 0.5], ["Bi", "2g", 0, 0.5, 0.8311]]}}, "values": {"formation_energy_eV_per_atom": -0.806, "energy_above_hull_meV_per_atom": 34, "cohesive_energy_eV_per_atom": 3.73, "band_gap_eV": 0.0, "states_at_fermi_level_per_eV_per_atom": null, "unenhanced_sommerfeld_coefficient_mJ_per_K2_per_mol_of_atoms": null, "density_g_per_cm3": 8.29, "volume_Å3_per_atom": 32.58, "magnetic_order": "none", "formation_energy_with_spin_orbit_eV_per_atom": -0.801, "band_gap_with_spin_orbit_eV": 0.0, "states_at_fermi_level_with_spin_orbit_per_eV_per_atom": null, "dimensions_of_bonding": 3, "is_polar": false, "nearest_neighbours_Å": {"Mg–Bi": 2.92, "Bi–Bi": 3.17, "La–Bi": 3.36}, "neighbours": {"La": "8 Bi (4 at 3.36 and 4 at 3.51 Å) and 2 Mg at 3.73 Å", "Mg": "4 Bi at 2.92 Å and 4 La at 3.73 Å", "Bi1": "4 Bi at 3.17 Å and 4 La at 3.51 Å", "Bi2": "4 Bi at 3.17 Å and 4 La at 3.51 Å", "Bi3": "2 Mg at 2.92 Å (100° apart) and 4 La at 3.36 Å"}, "lowest_mixture_of_other_formulas": [{"formula": "La3Mg2Bi6", "space_group": "C2/m", "share_of_atoms": 0.786, "formation_energy_eV_per_atom": -0.827, "structure_is_by_analogy": true}, {"formula": "LaBi2", "space_group": "C2/m", "share_of_atoms": 0.214, "formation_energy_eV_per_atom": -0.887, "structure_is_from": "our own calculations"}], "energy_above_that_mixture_meV_per_atom": 34}, "notes_on_the_results": {"notes": ["The values with spin–orbit coupling rest on a further run, with no atom moved. All the others leave it out. Its states at the Fermi level have no value with spin–orbit coupling, since the further runs, on their own k-points, don't agree well enough with the ground state.", "The relaxed crystal is itself among the listed phases, one built by analogy with a form of La₂ZnBi₄.", "No moments survive from a start with parallel spins.", "No value is given for the states at the Fermi level or the Sommerfeld coefficient, since the k-mesh may be too coarse for them."], "on_the_method": {"known_error": "On compounds with a large volume per atom in our tests, it missed measured formation enthalpies by 0.06 eV per atom and volumes by 1.7% on average. Its competing phases and elements may have used any of our builds. Put on one zero, their energies agreed within 0.13 meV per atom in nine of ten, but about one magnetic run in fifty ended in another state."}}, "run_times": {"relaxation_and_ground_state": ["r²SCAN+rVV10 single point, 4 runs (7 atoms): from 11 s (128 k-points, light settings) to 28 s (384 k-points) on 4 vCPUs (AMD EPYC), summing to 73 s.", "r²SCAN+rVV10 relaxation (7 atoms, 192 k-points, 6 steps): 10 s on 16 vCPUs (AMD EPYC).", "r²SCAN+rVV10 single point with band energies, 2 runs (7 atoms, 196 k-points): 13 s (bands at 121 k-points) and 17 s (bands at 329 k-points) on 16 vCPUs (AMD EPYC).", "r²SCAN+rVV10 single point with band energies, 2 runs (7 atoms, 196 k-points): 15 s (bands at 16 k-points) and 23 s (bands at 42 k-points) on 4 vCPUs (AMD EPYC).", "r²SCAN+rVV10 single point with density of states (7 atoms, 147 k-points, 1,176-point k-mesh for the density of states): 12 s on 16 vCPUs (AMD EPYC).", "r²SCAN+rVV10+SOC single point with density of states (7 atoms, 147 k-points, 1,176-point k-mesh for the density of states): 33 s on 16 vCPUs (AMD EPYC).", "Together these used 30 vCPU-minutes."]}}